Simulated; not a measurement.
{"formula": "NaBeInBr4", "space_group": "P2_1/m", "property": "electric field gradients and quadrupole couplings", "method": {"name": "r²SCAN+rVV10", "program": "dft", "known_error": "In our tests on 74 crystals, 83 quadrupole couplings of various elements lay typically 10% from the measured ones, and within 25% four times in five, though small ones can be far off."}, "notes": ["The gradients are for atoms at rest. Vzz is the tensor's principal value of largest size. A coupling is the size of eQVzz/h, for the isotope's tabulated quadrupole moment Q (Stone, IAEA, INDC(NDS)-0833, 2021). A site's number counts its element's sites in the structure's order.", "Spin–orbit coupling is left out, which can move the gradients at and beside In. In our tests it moved some heavy elements' by next to nothing, and Bi's in Bi₂Se₃ by over half.", "The remaining notes are on the crystal's structure and ground state.", "The gap of a halide in r²SCAN+rVV10 is typically 25 to 35% too narrow, by our tests."], "caution": "Some of these results are doubtful; see the notes after them.", "structure": {"cell": {"a": 6.68, "b": 7.064, "c": 8.71, "beta": 108.71}, "sites": [["Na", "2e", 0.2316, 0.25, 0.0559], ["Be", "2e", 0.7901, 0.25, 0.1884], ["In", "2e", 0.259, 0.25, 0.5736], ["Br", "2e", 0.5902, 0.25, 0.9356], ["Br", "2e", 0.607, 0.25, 0.356], ["Br", "4f", -0.001, 0.5033, 0.7665]], "relaxed_in": "r²SCAN+rVV10", "starting_structure": "a calculated one from the Alexandria database"}, "values": {"sites": {"Na": {"Vzz_1e21_V_per_m2": 0.42, "asymmetry": 0.6, "isotope": "23Na", "quadrupole_coupling_size_MHz": 1.05, "highest_NQR_line_MHz": 0.555}, "Be": {"Vzz_1e21_V_per_m2": 0.032, "asymmetry": 0.88, "isotope": "9Be", "quadrupole_coupling_size_MHz": 0.041, "highest_NQR_line_MHz": 0.023}, "In": {"Vzz_1e21_V_per_m2": -1.92, "asymmetry": 0.62, "isotope": "115In", "quadrupole_coupling_size_MHz": 35.9, "highest_NQR_line_MHz": 5.79}, "Br1": {"Vzz_1e21_V_per_m2": 22.4, "asymmetry": 0.17, "Vzz_axis": "towards a neighbouring Be", "isotope": "79Br", "quadrupole_coupling_size_MHz": 167, "highest_NQR_line_MHz": 84.0}, "Br2": {"Vzz_1e21_V_per_m2": 18.5, "asymmetry": 0.09, "Vzz_axis": "towards a neighbouring Be", "isotope": "79Br", "quadrupole_coupling_size_MHz": 138, "highest_NQR_line_MHz": 69.3}, "Br3": {"Vzz_1e21_V_per_m2": 12.1, "asymmetry": 0.2, "Vzz_axis": "towards a neighbouring Be", "isotope": "79Br", "quadrupole_coupling_size_MHz": 90.5, "highest_NQR_line_MHz": 45.5}}}, "ground_state": {"method": "r²SCAN+rVV10", "program": "dft", "energy_above_hull_meV_per_atom": 11, "magnetic_order": "none"}, "notes_on_the_results": {"notes": ["By Löwdin's projections, Br1's p orbital along the axis of Vzz holds 1.62 electrons, and the two across it 1.90 each on average; Br2's p orbital along the axis of Vzz holds 1.64 electrons, and the two across it 1.87 each on average; Br3's p orbital along the axis of Vzz holds 1.68 electrons, and the two across it 1.85 each on average. These counts move charge from anions to cations, so they compare only between sites with like neighbours, and to about 0.03 electron. In our tests such counts followed large changes of a gradient, but not always those of about 10%.", "Where the asymmetry is near 1, Vzz's sign and axis say little."]}, "run_times": {"this_property": ["r²SCAN+rVV10 single point with electric field gradients (14 atoms, 96 k-points): 15 s on 16 vCPUs (Intel Xeon).", "r²SCAN+rVV10 single point (14 atoms, 96 k-points): 14 s on 16 vCPUs (Intel Xeon).", "Together these used 7.7 vCPU-minutes."]}}